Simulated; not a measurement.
{"formula": "BaAgAu4Sn2", "space_group": "R-3m", "property": "Mössbauer parameters", "of": {"nucleus": "119Sn"}, "method": {"name": "r²SCAN", "program": "dft", "known_error": "In our tests its isomer shifts missed 27 measured ones by 0.12 mm/s on average, and its splittings were typically a quarter off, and too large for tin(II)."}, "notes": ["The parameters are for atoms at rest. Velocities are for the γ ray of 23.87 keV. The splitting has the sign of eQVzz, for the excited level's tabulated quadrupole moment Q of −132 mb (Stone, IAEA, INDC(NDS)-0833, 2021).", "The isomer shift is against CaSnO₃ or SnO₂, from the density at the nucleus by a straight line that is fitted to the measured shifts of 27 sites. How well it ranks similar crystals hasn't been tested.", "Spin–orbit coupling is left out, which can move the gradients at and beside Au and Sn. In our tests it moved some heavy elements' by next to nothing, and Bi's in Bi₂Se₃ by over half."], "values": {"sites": {"Sn": {"isomer_shift_mm_per_s": 2.22, "quadrupole_splitting_mm_per_s": 0.03}}}, "structure": {"cell": {"a": 4.689, "c": 29.827}, "sites": [["Ba", "3a", 0, 0, 0], ["Ag", "3b", 0, 0, 0.5], ["Au", "6c", 0, 0, 0.1405], ["Au", "6c", 0, 0, 0.4031], ["Sn", "6c", 0, 0, 0.2389]], "relaxed_in": "r²SCAN", "starting_structure": "a calculated one from the Alexandria database"}, "ground_state": {"method": "r²SCAN", "program": "dft", "energy_above_hull_meV_per_atom": 86, "magnetic_order": "none"}, "notes_on_the_results": {"notes": ["At Sn, a coarser mesh of k-points changes the quadrupole splitting by 0.02 mm/s.", "So its gradient, in 10²¹ V/m², isn't given as a value: Vzz = −0.42 along c (towards a neighbouring Au) and η = 0.", "By Löwdin's projections, Sn's valence shell holds 1.64 s and 2.92 p electrons, of which the p orbital along the axis of Vzz holds 1.00 electrons, and the two across it 0.96 each on average. These counts move charge from anions to cations, so they compare only between sites with like neighbours, and to about 0.03 electron. In our tests an imbalance of under 0.2 electron followed the gradient poorly. In a few test crystals an s electron was worth about +3.6 mm/s of shift, and a p electron −0.4."]}, "run_times": {"this_property": ["r²SCAN single point with electric field gradients, 2 runs (8 atoms): 14 s (1,323 k-points) and 17 s (2,700 k-points) on 16 vCPUs.", "r²SCAN single point (8 atoms, 578 k-points): 32 s on 4 vCPUs (AMD EPYC).", "Together these used 10 vCPU-minutes."]}}